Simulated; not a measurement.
{"formula": "Ag2HgSiS4", "space_group": "I-42m", "property": "dielectric response", "method": {"name": "r²SCAN perturbation theory, at 0 K", "program": "dft", "known_error": "In our tests against measurements, in r²SCAN, electronic permittivities over 5, in transition metals' compounds, were typically 16% too high (12 crystals), and static ones under 20 in those compounds were 13% off (10, mostly measured at room temperature)."}, "notes": ["In our tests on crystals that have gaps under 1.5 eV and no Pb or Bi, the electronic permittivity was up to 40% off.", "The indices and the reflectance, at normal incidence, hold well below the gap and above the vibrations, and the polarisability is by Clausius and Mossotti's relation. A single permittivity is a mean over directions, and the single index and the reflectance follow from the mean electronic permittivity. The principal indices are listed lowest first, and the birefringence is their spread.", "Tensors have x along a and y in the plane of a and b, and a Born tensor is that of the atom at its site's listed position, with a row for each direction of the field.", "The listed frequencies are harmonic, at Γ and transverse, with each degenerate set given once. Stability away from Γ wasn't calculated.", "The static permittivity is for a cell that keeps its shape, so it leaves out any part from a piezoelectric strain.", "The values leave out spin–orbit coupling.", "The remaining notes are on the crystal's structure and ground state.", "r²SCAN puts Cu's and Ag's filled d levels too high, so such a compound's gap is typically 0.6 to 1.1 eV too narrow, and can close."], "caution": "The crystal's structure or ground state is in some doubt; see the notes after the results.", "values": {"static_permittivity": 13.2, "electronic_permittivity": 6.88, "ionic_permittivity": 6.33, "refractive_index": 2.62, "principal_refractive_indices": [2.545, 2.662, 2.662], "birefringence": 0.117, "reflectance_below_the_gap": 0.201, "electronic_polarisability_Å3_per_formula_unit": 28.3, "static_permittivity_tensor": [[15.1, 0, 0], [0, 15.1, 0], [0, 0, 9.47]], "electronic_permittivity_tensor": [[7.09, 0, 0], [0, 7.09, 0], [0, 0, 6.48]], "born_charges_e": [{"site": "Ag", "mean": 1.11, "tensor": [[1.03, -0.09, 0], [0.09, 1.03, 0], [0, 0, 1.25]]}, {"site": "Hg", "mean": 2.68, "tensor": [[3.13, 0, 0], [0, 3.13, 0], [0, 0, 1.77]]}, {"site": "Si", "mean": 2.99, "tensor": [[3.29, 0, 0], [0, 3.29, 0], [0, 0, 2.38]]}, {"site": "S", "mean": -1.97, "tensor": [[-2.12, -0.91, 0.48], [-0.91, -2.12, 0.48], [0.23, 0.23, -1.66]]}], "infrared_active_frequencies_cm-1": [23, 47, 63, 134, 146, 227, 260, 275, 469, 504], "permittivity_that_each_adds": [1.98, 0.33, 0.1, 2.32, 0.45, 0.04, 0.19, 0.07, 0.69, 0.16], "other_optical_frequencies_cm-1": [50, 228, 273, 274, 385], "highest_polar_longitudinal_frequency_cm-1": 523}, "structure": {"cell": {"a": 5.566, "c": 11.575}, "sites": [["Ag", "4d", 0, 0.5, 0.25], ["Hg", "2a", 0, 0, 0], ["Si", "2b", 0, 0, 0.5], ["S", "8i", 0.2155, 0.2155, 0.3873]], "relaxed_in": "r²SCAN", "starting_structure": "a calculated one, made by putting other elements into a structure from the Materials Project or the Crystallography Open Database and relaxing it with the learned potential PET-OMat"}, "ground_state": {"method": "r²SCAN", "program": "dft", "energy_above_hull_meV_per_atom": 10, "magnetic_order": "none"}, "notes_on_the_results": {"notes": ["Of the 6.33 that the ions add to the mean permittivity, 2.32 comes from the vibration at 134 cm⁻¹ (kinetic energy 55% S, 18% Ag, 14% Si and 13% Hg), 1.98 from that at 23 cm⁻¹ (46% Ag and 45% Hg) and 0.69 from that at 469 cm⁻¹ (63% Si and 37% S). The polar vibrations' mean frequency, weighted by what each adds and taken over inverse squares, is 39 cm⁻¹.", "The lowest optical vibration's kinetic energy is 46% Ag and 45% Hg, and the highest one's 64% Si and 36% S.", "The remaining notes are on the crystal's structure and ground state.", "The crystal lies 10 meV per atom above another structure of this formula, one built by analogy with a form of Cu₂HgSiS₄, in space group Pmn2_1."]}, "run_times": {"this_property": ["r²SCAN DFPT Γ-point phonons, permittivity and Born charges with their ground state (8 atoms, 147 k-points, 256-point k-mesh for the field's response in a reduced basis): 3.9 min on 16 vCPUs (AMD EPYC).", "r²SCAN DFPT Γ-point phonons with their ground state (8 atoms, 600 k-points): 5.4 min on 16 vCPUs (AMD EPYC).", "Together these used 2.5 vCPU-hours."]}}